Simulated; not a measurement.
{"formula": "HfTi4N6", "space_group": "Cmcm", "property": "band gap", "method": {"name": "HSE06, without phonons or spin–orbit coupling", "program": "dft", "known_error": "In our tests HSE06 closed several narrow gaps, of up to 0.3 eV, and an optical one of 0.75 eV. A zero can also be false where the real crystal has a lower symmetry."}, "notes": ["The calculation keeps the crystal's symmetry, so it could miss a gap that needs orbitals or charges to order, or atoms to pair."], "structure": {"cell": {"a": 2.962, "b": 9.829, "c": 15.168}, "sites": [["Hf", "4c", 0, 0.1491, 0.25], ["Ti", "8f", 0, 0.103, 0.6335], ["Ti", "8f", 0, 0.3654, 0.5459], ["N", "4a", 0, 0, 0], ["N", "4c", 0, 0.8091, 0.25], ["N", "8f", 0, 0.2691, 0.0852], ["N", "8f", 0, 0.4592, 0.6634]], "relaxed_in": "r²SCAN", "starting_structure": "a calculated one from the Alexandria database"}, "values": {"band_gap_eV": 0.0}, "ground_state": {"method": "r²SCAN", "program": "dft", "energy_above_hull_meV_per_atom": 11, "band_gap_eV": 0.0, "band_gap_with_spin_orbit_eV": 0.0, "magnetic_order": "none"}, "run_times": {"this_property": ["HSE06 single point with band energies (22 atoms, 96 k-points, bands at 4 k-points): 3.1 min on 16 vCPUs (AMD EPYC).", "HSE06 single point (22 atoms, 96 k-points): 3.1 min on 16 vCPUs (AMD EPYC).", "Together these used 99 vCPU-minutes."]}}